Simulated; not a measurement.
{"formula": "MgZnSe2", "space_group": "Pmn2_1", "property": "refractive index and optical absorption", "method": {"name": "r²SCAN+rVV10 by independent particles, moved to HSE06's gap, without excitons, local fields, phonons or spin–orbit coupling", "program": "dft", "known_error": "In our tests on 54 crystals with direct gaps over 1.2 eV, it missed the refractive index measured below the gap by 3% on average, while Abbe numbers were about a quarter too high, and absorption near the edge was often only half the measured."}, "notes": ["The onsets share the error of HSE06's gap. In our tests on 150 semiconductors to which it gave 1 to 4 eV, HSE06 missed the measured gap by 0.3 eV on average, and was up to about 1 eV too narrow in ionic ones.", "The remaining notes are on the crystal's structure and ground state.", "The gap in r²SCAN+rVV10 is typically 20 to 30% too narrow, by our tests."], "caution": "Some of these results are doubtful; see the notes after them.", "structure": {"cell": {"a": 4.079, "b": 7.131, "c": 6.657}, "sites": [["Mg", "2a", 0, 0.0864, 0], ["Zn", "2a", 0, 0.4209, 0.499], ["Se", "2a", 0, 0.0958, 0.6168], ["Se", "2a", 0, 0.4262, 0.129]], "relaxed_in": "r²SCAN+rVV10", "starting_structure": "a calculated one from the Alexandria database"}, "values": {"refractive_index_at_long_wavelengths": 2.27, "electronic_permittivity": 5.14, "refractive_index_at_589_nm": 2.38, "refractive_index_at_589_nm_by_polarisation": {"along a": 2.38, "along b": 2.36, "along c": 2.39}, "birefringence_at_long_wavelengths": 0.025, "birefringence_at_589_nm": 0.033, "abbe_number": 14, "onset_of_direct_absorption_at_1_per_μm_eV": 3.06, "onset_above_band_gap_eV": 0.04, "onset_of_direct_absorption_at_10_per_μm_eV": 4.1, "direct_absorption_at_589_nm_per_μm": 0, "efficiency_of_an_ideal_solar_cell_0.5_μm_thick_by_direct_absorption_percent": 3.9}, "ground_state": {"method": "r²SCAN+rVV10", "program": "dft", "energy_above_hull_meV_per_atom": 27, "magnetic_order": "none"}, "notes_on_the_results": {"notes": ["Every transition is moved up by 0.51 eV, which makes the least direct gap 3.01 eV, as in HSE06. That is also its band gap.", "The transition across r²SCAN+rVV10's least direct gap, at Γ, is allowed: its Kane energy 2|p|²/m is 8.77 eV, as a mean over polarisations (13 along a, 0.00 along b and 13 along c). That is summed over the 2 transitions within about 0.03 eV of the lowest. Another strong transition lies only 0.05 eV higher, and isn't counted.", "The polarisations' onsets lie close together: their spread, from where one reaches 1 per μm to where all do, is 0.06 eV.", "Up to 10 eV, the mean ε₂, smoothed, has a peak of 9.2 at 5.9 eV.", "Sunlight (AM1.5G) offers 1.8 mA/cm² above the band gap of 3.01 eV, of which a film 500 nm thick on a mirror, with no reflection at its front, absorbs 1.6. With only the radiative loss of a perfect absorber with that gap, a film's efficiency would be 3.9%.", "Spin–orbit coupling, which is left out, narrows the least direct gap by 0.13 eV, and may move the onsets by as much."]}, "run_times": {"this_property": ["HSE06 single point with band energies (8 atoms, 54 k-points, bands at 2 k-points): 17 s on 16 vCPUs (AMD EPYC).", "r²SCAN+rVV10 single point with independent-particle optics, 2 runs (8 atoms, 90 k-points): 25 s (1 k-point for the optics, 17 empty bands) and 3.3 min (37 empty bands) on 4 vCPUs (AMD EPYC).", "Together these used 19 vCPU-minutes."]}}